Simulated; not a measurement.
{"formula": "LiSrAlF6", "space_group": "P-31c", "property": "cell", "units": {"volume": "Å³ per atom", "a": "Å", "c": "Å"}, "notes": ["A calculated cell leaves out zero-point and thermal expansion, unless its method names them.", "The starting structure is a calculated one from the Materials Project, with 18 atoms in the primitive cell.", "A method without structure_from relaxed the crystal itself. Its time sums all of its runs on this crystal, with any search of magnetic orders. A method with structure_from starts from that ground state, whose runs its time leaves out, and so does one with relaxed_again_from, which then relaxes the crystal by its own method. Runs on elements and free atoms, which many crystals share, are mostly left out too. Machines differ, so like runs' times can differ severalfold. K-points are counted before symmetry."], "calculated": {"the local density approximation": [{"method": "LDA", "program": "our DFT code", "values": {"volume": 12.01, "a": 4.968, "c": 10.109}, "vCPU_hours": 0.14, "longest_run": "Our DFT code, LDA single point with band energies (18 atoms, 48 k-points, bands at 55 k-points): 36 s on 4 vCPUs (Intel Xeon)"}], "GGAs": [{"method": "AM05", "program": "VASP 6.6.1", "values": {"volume": 12.96, "a": 5.122, "c": 10.266}}, {"method": "BLYP", "program": "our DFT code", "values": {"volume": 13.5, "a": 5.189, "c": 10.423}, "vCPU_hours": 0.12, "longest_run": "Our DFT code, BLYP relaxation (18 atoms, 48 k-points, 6 steps): 25 s on 4 vCPUs (Intel Xeon)"}, {"method": "PBE", "program": "our DFT code", "values": {"volume": 13.25, "a": 5.158, "c": 10.353}, "vCPU_hours": 0.16, "longest_run": "Our DFT code, PBE single point (18 atoms, 196 k-points): 31 s on 4 vCPUs (Intel Xeon)"}, {"method": "PBEsol", "program": "our DFT code", "values": {"volume": 12.71, "a": 5.079, "c": 10.239}, "vCPU_hours": 0.13, "longest_run": "Our DFT code, PBEsol relaxation (18 atoms, 48 k-points, 4 steps): 24 s on 4 vCPUs (Intel Xeon)"}, {"method": "revPBE", "program": "our DFT code", "values": {"volume": 13.83, "a": 5.243, "c": 10.453}, "vCPU_hours": 0.15, "longest_run": "Our DFT code, revPBE single point with band energies (18 atoms, 48 k-points, bands at 36 k-points): 34 s on 4 vCPUs (Intel Xeon)"}, {"method": "RPBE", "program": "our DFT code", "values": {"volume": 13.96, "a": 5.259, "c": 10.486}, "vCPU_hours": 0.12, "longest_run": "Our DFT code, RPBE single point (18 atoms, 196 k-points): 29 s on 4 vCPUs (Intel Xeon)"}], "GGAs with dispersion forces": [{"method": "BEEF-vdW", "program": "VASP 6.6.1", "values": {"volume": 13.49, "a": 5.194, "c": 10.39}}, {"method": "optB86b-vdW", "program": "VASP 6.6.1", "values": {"volume": 12.84, "a": 5.1, "c": 10.261}}, {"method": "optB88-vdW", "program": "VASP 6.6.1", "values": {"volume": 12.85, "a": 5.1, "c": 10.269}}, {"method": "PBE+D3", "program": "our DFT code", "values": {"volume": 12.93, "a": 5.111, "c": 10.283}, "vCPU_hours": 0.16, "longest_run": "Our DFT code, PBE+D3 single point (18 atoms, 256 k-points): 33 s on 4 vCPUs (Intel Xeon)"}, {"method": "rev-vdW-DF2", "program": "VASP 6.6.1", "values": {"volume": 12.9, "a": 5.107, "c": 10.277}}, {"method": "revPBE+D3", "program": "our DFT code", "values": {"volume": 13.17, "a": 5.15, "c": 10.322}, "vCPU_hours": 0.16, "longest_run": "Our DFT code, revPBE+D3 single point (18 atoms, 196 k-points): 33 s on 4 vCPUs (Intel Xeon)"}, {"method": "rVV10", "program": "VASP 6.6.1", "values": {"volume": 12.94, "a": 5.108, "c": 10.309}}, {"method": "vdW-DF-cx", "program": "VASP 6.6.1", "values": {"volume": 12.93, "a": 5.118, "c": 10.262}}, {"method": "vdW-DF2", "program": "VASP 6.6.1", "values": {"volume": 13.4, "a": 5.172, "c": 10.414}}, {"method": "vdW-DF3-opt2", "program": "VASP 6.6.1", "values": {"volume": 12.77, "a": 5.088, "c": 10.255}}], "meta-GGAs": [{"method": "LAK", "program": "VASP 6.6.1", "values": {"volume": 12.68, "a": 5.058, "c": 10.306}}, {"method": "MS2", "program": "VASP 6.6.1", "values": {"volume": 12.71, "a": 5.068, "c": 10.286}}, {"method": "r²SCAN", "program": "our DFT code", "values": {"volume": 12.68, "a": 5.06, "c": 10.295}, "vCPU_hours": 0.16, "longest_run": "Our DFT code, r²SCAN single point (18 atoms, 256 k-points): 39 s on 4 vCPUs (Intel Xeon)"}, {"method": "r²SCAN", "program": "VASP 6.6.1", "values": {"volume": 12.67, "a": 5.059, "c": 10.291}}, {"method": "r²SCAN+D3", "program": "our DFT code", "values": {"volume": 12.54, "a": 5.041, "c": 10.253}, "vCPU_hours": 0.16, "longest_run": "Our DFT code, r²SCAN+D3 relaxation (18 atoms, 48 k-points, 6 steps): 27 s on 4 vCPUs (Intel Xeon)"}, {"method": "r²SCAN+D4", "program": "our DFT code", "values": {"volume": 12.59, "a": 5.047, "c": 10.269}, "vCPU_hours": 0.16, "longest_run": "Our DFT code, r²SCAN+D4 single point (18 atoms, 256 k-points): 36 s on 4 vCPUs (Intel Xeon)"}, {"method": "r²SCAN+rVV10", "program": "our DFT code", "values": {"volume": 12.5, "a": 5.036, "c": 10.247}, "vCPU_hours": 0.23, "longest_run": "Our DFT code, r²SCAN+rVV10 single point (18 atoms, 48 k-points, spin-polarised): 31 s on 4 vCPUs (Intel Xeon)"}, {"method": "SCAN", "program": "VASP 6.6.1", "values": {"volume": 12.51, "a": 5.041, "c": 10.231}}], "hybrid functionals": [{"method": "B3LYP", "program": "our DFT code", "values": {"volume": 13.06, "a": 5.121, "c": 10.35}, "vCPU_hours": 0.36, "longest_run": "Our DFT code, r²SCAN single point (18 atoms, 256 k-points): 39 s on 4 vCPUs (Intel Xeon)"}, {"method": "HSE06", "program": "our DFT code", "values": {"volume": 12.85, "a": 5.095, "c": 10.29}, "vCPU_hours": 0.39, "longest_run": "Our DFT code, r²SCAN single point (18 atoms, 256 k-points): 39 s on 4 vCPUs (Intel Xeon)"}, {"method": "HSE06+D3", "program": "our DFT code", "values": {"volume": 12.48, "a": 5.043, "c": 10.205}, "vCPU_hours": 0.41, "longest_run": "Our DFT code, r²SCAN+rVV10 single point (18 atoms, 48 k-points, spin-polarised): 31 s on 4 vCPUs (Intel Xeon)"}, {"method": "HSEsol", "program": "our DFT code", "values": {"volume": 12.46, "a": 5.04, "c": 10.2}, "vCPU_hours": 0.62, "longest_run": "Our DFT code, HSEsol relaxation (18 atoms, 18 k-points, 4 steps): 74 s on 16 vCPUs (AMD EPYC)"}, {"method": "PBE0", "program": "our DFT code", "values": {"volume": 12.84, "a": 5.094, "c": 10.288}, "vCPU_hours": 0.42, "longest_run": "Our DFT code, r²SCAN single point (18 atoms, 256 k-points): 39 s on 4 vCPUs (Intel Xeon)"}, {"method": "r²SCAN0", "program": "our DFT code", "values": {"volume": 12.5, "a": 5.034, "c": 10.254}, "vCPU_hours": 0.53, "longest_run": "Our DFT code, r²SCAN0 relaxation (18 atoms, 18 k-points, 4 steps): 50 s on 16 vCPUs (Intel Xeon)"}, {"method": "r²SCANh", "program": "our DFT code", "values": {"volume": 12.61, "a": 5.05, "c": 10.278}, "vCPU_hours": 0.36, "longest_run": "Our DFT code, r²SCAN single point (18 atoms, 256 k-points): 39 s on 4 vCPUs (Intel Xeon)"}]}, "without_a_value": [{"methods": ["revTPSS in VASP"], "why": "Our set-up doesn't run it."}, {"methods": ["OFR2 in VASP"], "why": "Our set-up doesn't run it."}]}